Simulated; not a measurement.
{"formula": "PtS2", "space_group": "R-3m", "property": "Bader charges", "method": {"name": "r²SCAN+rVV10, with Bader's analysis of the density", "program": "our DFT code", "known_error": "In our tests on over 100 crystals, our DFT code's and VASP's mean charges of an element differed by 0.01 e in the median, and by about 0.3 e at most, in perchlorates, where our DFT code's match a calculation with all the electrons."}, "notes": ["A Bader charge is not an oxidation state: in a salt it's usually smaller, and in an alloy it also counts how the atoms share the space.", "Our own script averages the atoms' charges, and gives any maximum of the density on a bond between two like atoms of a non-metal or metalloid to those atoms.", "The values leave out spin–orbit coupling.", "The remaining notes are on the crystal's structure and ground state.", "The gap in r²SCAN+rVV10 is typically 20 to 30% too narrow, by our tests."], "values": {"mean_charges_e": {"Pt": 0.54, "S": -0.27}, "mean_basin_volumes_Å3": {"Pt": 15.8, "S": 21.9}}, "structure": {"cell": {"a": 3.529, "c": 16.569}, "sites": [["Pt", "3a", 0, 0, 0], ["S", "6c", 0, 0, 0.2583]], "relaxed_in": "r²SCAN+rVV10", "starting_structure": "a calculated one from the Open Quantum Materials Database"}, "ground_state": {"method": "r²SCAN+rVV10", "program": "our DFT code", "energy_above_hull_meV_per_atom": 9, "magnetic_order": "none"}, "notes_on_the_results": {"notes": ["The remaining notes are on the crystal's structure and ground state.", "The crystal lies 9 meV per atom above another structure of this formula, a measured one (COD 1541044) in space group P-3m1."]}, "run_times": {"this_property": ["Our DFT code, r²SCAN+rVV10 single point with Bader charges (3 atoms, 784 k-points): 5 s on 4 vCPUs (AMD EPYC)."]}}